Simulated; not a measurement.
{"formula": "Mn3Cu4Ge2", "space_group": "P-62m", "property": "plasma frequency and Fermi velocity", "method": {"name": "r²SCAN", "program": "The DFT code and BoltzTraP2 26.3.1", "known_error": "In our tests on 28 metals, its plasma frequencies missed the measured ones by 13% in the median and were mostly too high, most of all in the magnets Fe and FeSn, at 1.7 and 2.6 times the measured."}, "notes": ["BoltzTraP2 interpolated the bands from 357 irreducible k-points. The sums over the Fermi surface are at 300 K, without spin–orbit coupling. The plasma frequency is Drude's, unscreened. All electrons are taken to have one mean free path λ, which isn't calculated. Correlations that make electrons heavier are left out.", "These are the figures of the magnetic order that is given, and can change much with that order.", "The remaining notes are on the crystal's structure and ground state.", "r²SCAN can give a metal moments that are too large, or that the real one lacks, and can choose the wrong order.", "r²SCAN's large moments on Mn made several metals' volumes over 5% too large in our tests."], "structure": {"cell": {"a": 6.979, "c": 2.834}, "sites": [["Mn", "3f", 0.3652, 0, 0], ["Cu", "1a", 0, 0, 0], ["Cu", "3g", 0.7071, 0, 0.5], ["Ge", "2d", "1/3", "2/3", 0.5]], "relaxed_in": "r²SCAN", "starting_structure": "a calculated one from the Alexandria database"}, "values": {"plasma_frequency_eV": 3.9, "rms_fermi_velocity_1e5_m_per_s": 5.75, "resistivity_times_mean_free_path_1e-16_ohm_m2": 20.0, "lowest_plasma_frequency_eV": 3.69, "highest_plasma_frequency_eV": 4.3, "resistivity_times_mean_free_path_along_best_axis_1e-16_ohm_m2": 17.1, "resistivity_times_mean_free_path_along_worst_axis_1e-16_ohm_m2": 21.9, "spin_polarisation_of_current_percent": 44}, "ground_state": {"method": "r²SCAN", "program": "dft", "energy_above_hull_meV_per_atom": 56, "magnetic_order": "ferromagnetic"}, "notes_on_the_results": {"notes": ["The plasma frequency is 3.69 eV in the ab plane and 4.30 along c, with a root mean square of 3.90.", "The resistivity times λ is 21.9 × 10⁻¹⁶ Ω m² in the ab plane and 17.1 along c, with a harmonic mean of 20.0.", "The mean plasma frequency is 3.30 eV for the majority spin and 2.07 eV for the minority spin, which add in squares. In these sums the two spins have 0.13 and 0.10 states per eV and atom, with root-mean-square velocities of 6.43 and 4.67 × 10⁵ m/s. With one relaxation time, the current's spin polarisation is 44%, in favour of the majority spin."]}, "run_times": {"this_property": ["r²SCAN single point with band energies, 5 runs (9 atoms, 882 k-points, spin-polarised): from 18 s (bands at 168 k-points) to 66 s (bands at 320 k-points) on 16 vCPUs, summing to 2.9 min.", "BoltzTraP2, band interpolation and Boltzmann transport, 3 runs (9 atoms, 11 bands): from 10 s (168 irreducible k-points) to 15 s (72 irreducible k-points) on 4 vCPUs (AMD EPYC), summing to 36 s.", "Together these used 49 vCPU-minutes."]}}